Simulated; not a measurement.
{"series": "Bi₂Se₃ on one layer, parallel, on a common lattice", "what_changes": "the lower layer", "about": "These values are gathered from the members' own records, and the series may have further members that aren't given here. A pair of members is compared in the methods that have both. The methods disagree on it if two put it in opposite orders, each by more than any stated margin, and it's otherwise too close to tell if one is within that margin. Signs are counted likewise. A percentage is null where the mean size is within the margin. Agreement between methods doesn't show that they're right.", "quantities": [{"quantity": "the barrier to sliding out of the lower hollow, in meV per cell"}, {"quantity": "the binding energy, in meV/Å²"}, {"quantity": "the spacing in the lower hollow, in Å", "methods_and_checks": ["Plane-wave PAW DFT in VASP, for free-standing layers with static nuclei, each in its method's own structure. Any values in HSE06 or the RPA are instead single points on the r²SCAN+rVV10 structures. Each layer's type of structure is assumed, and it may never have been made in that form. r²SCAN+rVV10's steps are 10% off measured ones in bilayers and 20% in thicker stacks, for BN and dichalcogenides. It puts MoS₂'s above those of WS₂, MoSe₂ and WSe₂, where the one study of all four puts it lowest. Barriers, binding energies and gaps weren't checked against measurements, and the one wall's width that was is 51% too large. "], "members": [{"member": "Bi₂Se₃", "r²SCAN+rVV10": 2.822, "LDA": 2.397}, {"member": "InSe", "note": "Its HSE06 values are at 380 eV and 9×9 k-points, which is finer than in most cases.", "r²SCAN+rVV10": 3.006, "LDA": 2.71}], "agreement": {"margin": 0.005, "all methods": {"on_each_member's_sign": {"agree": 2, "disagree": 0}, "on_each_pair's_order": {"agree": 1, "disagree": 0}}, "LDA against r²SCAN+rVV10": {"on_each_member's_sign": {"agree": 2, "disagree": 0}, "on_each_pair's_order": {"agree": 1, "disagree": 0}, "mean_difference": -0.361, "mean_absolute_difference_as_percent_of_the_mean_size": 12.4, "mean_absolute_difference_in_changes_between_members_as_percent_of_their_mean_size": 70.1}}}, {"quantity": "the gap in the hollow that is lower in r²SCAN+rVV10, in eV", "methods_and_checks": ["Plane-wave PAW DFT in VASP, for free-standing layers with static nuclei, each in its method's own structure. Any values in HSE06 or the RPA are instead single points on the r²SCAN+rVV10 structures. Each layer's type of structure is assumed, and it may never have been made in that form. r²SCAN+rVV10's steps are 10% off measured ones in bilayers and 20% in thicker stacks, for BN and dichalcogenides. It puts MoS₂'s above those of WS₂, MoSe₂ and WSe₂, where the one study of all four puts it lowest. Barriers, binding energies and gaps weren't checked against measurements, and the one wall's width that was is 51% too large. "], "members": [{"member": "Bi₂Se₃", "r²SCAN+rVV10": 0.849, "LDA": 0.385, "HSE06": 1.063}, {"member": "InSe", "note": "Its HSE06 values are at 380 eV and 9×9 k-points, which is finer than in most cases.", "r²SCAN+rVV10": 1.037, "LDA": 0.598, "HSE06": 1.27}], "agreement": {"margin": 0.02, "all methods": {"on_each_member's_sign": {"agree": 2, "disagree": 0}, "on_each_pair's_order": {"agree": 1, "disagree": 0}}, "LDA against r²SCAN+rVV10": {"on_each_member's_sign": {"agree": 2, "disagree": 0}, "on_each_pair's_order": {"agree": 1, "disagree": 0}, "mean_difference": -0.451, "mean_absolute_difference_as_percent_of_the_mean_size": 47.9, "mean_absolute_difference_in_changes_between_members_as_percent_of_their_mean_size": 13.3}, "HSE06 against r²SCAN+rVV10": {"on_each_member's_sign": {"agree": 2, "disagree": 0}, "on_each_pair's_order": {"agree": 1, "disagree": 0}, "mean_difference": 0.224, "mean_absolute_difference_as_percent_of_the_mean_size": 23.7, "mean_absolute_difference_in_changes_between_members_as_percent_of_their_mean_size": 10.1}}}]}